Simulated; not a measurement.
{"formula": "Ag3Au4Sn2", "space_group": "P-1", "property": "plasma frequency and Fermi velocity", "method": {"name": "r²SCAN", "program": "The DFT code and BoltzTraP2 26.3.1", "known_error": "In our tests on 28 metals, its plasma frequencies missed the measured ones by 13% in the median and were mostly too high, most of all in the magnets Fe and FeSn, at 1.7 and 2.6 times the measured."}, "notes": ["BoltzTraP2 interpolated the bands from 5266 irreducible k-points. The sums over the Fermi surface are at 300 K, without spin–orbit coupling. The plasma frequency is Drude's, unscreened. All electrons are taken to have one mean free path λ, which isn't calculated. Correlations that make electrons heavier are left out.", "The remaining notes are on the crystal's structure and ground state.", "The crystal's structure is within 0.1 Å of space group C2/m."], "values": {"plasma_frequency_eV": 6.04, "rms_fermi_velocity_1e5_m_per_s": 10.7, "resistivity_times_mean_free_path_1e-16_ohm_m2": 14.8, "lowest_plasma_frequency_eV": 5.68, "highest_plasma_frequency_eV": 6.25, "resistivity_times_mean_free_path_along_best_axis_1e-16_ohm_m2": 13.8, "resistivity_times_mean_free_path_along_worst_axis_1e-16_ohm_m2": 17.0}, "structure": {"cell": {"a": 4.383, "b": 4.979, "c": 8.835, "alpha": 79.26, "beta": 89.74, "gamma": 63.97}, "sites": [["Ag", "1a", 0, 0, 0], ["Ag", "2i", 0.3368, 0.3266, 0.4466], ["Au", "2i", 0.0076, 0.9866, 0.3398], ["Au", "2i", 0.3377, 0.3257, 0.1119], ["Sn", "2i", 0.3299, 0.3396, 0.78]], "relaxed_in": "r²SCAN", "starting_structure": "a calculated one from the Alexandria database"}, "ground_state": {"method": "r²SCAN", "program": "dft", "energy_above_hull_meV_per_atom": 63, "magnetic_order": "none"}, "notes_on_the_results": {"notes": ["The plasma frequency is 6.25 eV at 18° from the normal to the ac plane, 6.16 at 10° from a and 5.68 at 4° from the normal to the ab plane, with a root mean square of 6.04. On their own k-mesh, these sums have 0.23 states per eV and atom at the Fermi level.", "The resistivity times λ is 13.8 × 10⁻¹⁶ Ω m² at 17° from [1−10], 14.1 at 13° from a and 17.0 at 11° from the normal to the ab plane, with a harmonic mean of 14.8."]}, "run_times": {"this_property": ["r²SCAN single point with band energies, 13 runs (9 atoms, 280 k-points): from 18 s (bands at 261 k-points) to 31 s (bands at 878 k-points) on 16 vCPUs (AMD EPYC), summing to 5.7 min.", "BoltzTraP2, band interpolation and Boltzmann transport, 3 runs (9 atoms, 5 bands): from 8 s (261 irreducible k-points) to 21 s (1,882 irreducible k-points) on 4 vCPUs (AMD EPYC), summing to 39 s.", "BoltzTraP2, band interpolation and Boltzmann transport (9 atoms, 5 bands, 5,266 irreducible k-points): 54 s on 32 vCPUs (AMD EPYC).", "Together these used 2.0 vCPU-hours."]}}